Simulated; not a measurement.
{"formula": "Ti4VRu3", "space_group": "Pmmm", "property": "relaxed structure and formation energy", "method": {"name": "r²SCAN", "program": "dft", "known_error": "On magnetic metals in our tests, it missed measured formation enthalpies by 0.08 eV per atom and volumes by 2% on average. Its competing phases and elements may have used any of our builds. Put on one zero, their energies agreed within 0.13 meV per atom in nine of ten, but about one magnetic run in fifty ended in another state."}, "notes": ["A learned potential took the relaxation's first steps, and DFT finished it. No distortion of lower symmetry was looked for, except any that an order of spins or orbitals brings, so the crystal may be unstable against one.", "The hull is built from a list of measured and predicted phases of these elements, in the same method. Most of those were relaxed by a learned potential and then loosely by DFT, which in a few left the potential's cell as it was.", "In our tests the cohesive energies of 22 transition metals missed by 0.4 eV per atom on average, and a compound carries its elements' errors in proportion.", "The states at the Fermi level are averaged over about 0.1 eV.", "A label such as Ti1 counts that element's sites, in the structure's order.", "The formation energy is relative to ω-Ti (lower in r²SCAN than its usual form), bcc V and hcp Ru.", "Our list of phases has no other structure of this formula, so none was compared.", "r²SCAN can give a metal moments that are too large, or that the real one lacks, and can choose the wrong order."], "values": {"formation_energy_eV_per_atom": -0.651, "energy_above_hull_meV_per_atom": 0, "cohesive_energy_eV_per_atom": 5.94, "band_gap_eV": 0.0, "states_at_fermi_level_per_eV_per_atom": 0.46, "unenhanced_sommerfeld_coefficient_mJ_per_K2_per_mol_of_atoms": 1.08, "density_g_per_cm3": 7.7, "volume_Å3_per_atom": 14.72, "magnetic_order": "antiferromagnetic", "kind_of_order_is_decided_in_this_method": true, "net_moment_μB_per_formula_unit": 0.0, "dimensions_of_bonding": 3, "is_polar": false, "nearest_neighbours_Å": {"Ti–Ru": 2.63, "Ti–V": 2.67}, "neighbours": {"Ti1": "4 V at 2.67 Å, 4 Ru at 2.67 Å and 6 Ti (2 at 3.09 and 4 at 3.13 Å)", "Ti2": "8 Ru (4 at 2.67 and 4 at 2.68 Å) and 6 Ti (4 at 3.05 and 2 at 3.09 Å)", "Ti3": "6 Ru (2 at 2.63 and 4 at 2.67 Å), 2 V at 2.72 Å and 6 Ti (2 at 3.05, 2 at 3.09 and 2 at 3.13 Å)", "V": "8 Ti (4 at 2.67 and 4 at 2.72 Å), 2 V at 3.09 Å and 4 Ru at 3.09 Å", "Ru1": "8 Ti (4 at 2.63 and 4 at 2.67 Å) and 6 Ru at 3.09 Å", "Ru2": "8 Ti (6 at 2.67 and 2 at 2.68 Å), 4 Ru at 3.09 Å and 2 V at 3.09 Å"}, "lowest_mixture_of_other_formulas": [{"formula": "TiRu", "space_group": "Pm-3m", "share_of_atoms": 0.375, "formation_energy_eV_per_atom": -0.839, "structure_is_from": "the Materials Project"}, {"formula": "Ti3Ru2", "space_group": "I4/mmm", "share_of_atoms": 0.312, "formation_energy_eV_per_atom": -0.688, "structure_is_from": "our own calculations"}, {"formula": "Ti2V2Ru", "space_group": "I4/mmm", "share_of_atoms": 0.312, "formation_energy_eV_per_atom": -0.356, "structure_is_from": "Alexandria"}], "energy_above_that_mixture_meV_per_atom": -10}, "structure": {"cell": {"a": 3.085, "b": 4.361, "c": 8.75}, "sites": [["Ti", "1a", 0, 0, 0], ["Ti", "1c", 0, 0, 0.5], ["Ti", "2r", 0, 0.5, 0.2565], ["V", "1f", 0.5, 0.5, 0], ["Ru", "1h", 0.5, 0.5, 0.5], ["Ru", "2s", 0.5, 0, 0.2496]], "relaxed_in": "r²SCAN", "before_relaxation": {"source": "a calculated one from the Alexandria database", "space_group": "Pmmm", "cell": {"a": 3.068, "b": 4.372, "c": 8.789}, "sites": [["Ti", "1a", 0, 0, 0], ["Ti", "1c", 0, 0, 0.5], ["Ti", "2r", 0, 0.5, 0.2531], ["V", "1f", 0.5, 0.5, 0], ["Ru", "1h", 0.5, 0.5, 0.5], ["Ru", "2s", 0.5, 0, 0.2505]]}}, "run_times": {"relaxation_and_ground_state": ["The learned potential PET-OMat, first guess at the structure, which DFT may not use (8 atoms): 9 s on 4 vCPUs (Intel Xeon).", "r²SCAN single point, 9 runs (8 atoms): from 10 s (80 k-points, spin-polarised) to 34 s (512 k-points, spin-polarised, light settings) on 4 vCPUs (AMD EPYC), summing to 3.1 min.", "r²SCAN single point, 14 runs (spin-polarised): from 12 s (16 atoms, 189 k-points, light settings) to 77 s (32 atoms, 192 k-points) on 16 vCPUs (AMD EPYC), summing to 5.9 min.", "r²SCAN relaxation, 6 runs (spin-polarised): from 15 s (8 atoms, 324 k-points, 5 steps) to 73 s (32 atoms, 96 k-points, 5 steps) on 16 vCPUs (AMD EPYC), summing to 3.8 min.", "r²SCAN single point with band energies (16 atoms, 384 k-points, bands at 192 k-points, spin-polarised): 40 s on 16 vCPUs (AMD EPYC).", "Together these used 3.0 vCPU-hours."]}}